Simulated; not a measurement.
{"material": "Hf0.5Zr0.5O2 with Si on 9.38% of the cation sites, stress-free", "series": ["Hf0.5Zr0.5O2 with n Si on cation sites, in a cell of 32 formula units, stress-free: the number n changes", "Fluorite oxides with 3 Si on cation sites, in a cell of 32 formula units, stress-free: the host changes", "Hf0.5Zr0.5O2 with 3 X on cation sites, in a cell of 32 formula units, stress-free: the element X changes"], "method": "Plane-wave PAW DFT in our DFT code, with static nuclei, in a neutral periodic cell of 32 formula units, Zr15Hf14Si3O64. Structures were searched with the learned potential PET-MAD, which also proposed the steps, and relaxed on r²SCAN+rVV10's forces at the k-point (¼, ¼, ¼). Values in r²SCAN, PBEsol and LDA are each relaxed again in that functional, on its own lattice, and HSE06's are single points on the r²SCAN+rVV10 structures. Energies, gaps and charges are taken on four k-points that include Γ, after a search for lower electronic states, which also tries spin in the main method, and in the others if the gap is narrow. A gap is between the last filled and the first empty level there, a defect's included. The smooth cutoff is centred at 570 eV, or 510 eV in HSE06. The cell's edges are free and its angles held. The polar phase's long axis is a, its polar and spacer layers alternate along b, and its polar axis is c. Space groups are those of the pure oxides. The starting state was tested for a plateau by relaxing its atoms further, towards 0.001 eV/Å, and then its cell if they moved, and any fall of over 0.5 meV per formula unit was kept. The reversed states and any minimum on a route weren't tested so. The cations are in one fixed quasi-random arrangement. Coordinations are Hoppe's effective ones, with their weighted bond lengths. The dopants' and vacancies' sites aren't searched again in the reversed state, so it can differ in energy. Uniform reversal is a climbing elastic band on which the rows of anions along c are held in step, as is the ions' net shift along a and b. The atoms are otherwise free. A barrier is its top over the starting state. That top wasn't tested for a second unstable direction, so a lower way may lie beside it. The polarisation is half the charge that a reversal moves along c, by Berry phases. Those phases, and the images' and the reversed state's energies, are at (¼, ¼, ¼). The steepest slope is the field along c at which the band's own path would run downhill throughout. Nothing is relaxed in a field, so it only estimates the intrinsic coercive field. Real films switch by nuclei and moving walls, at lower fields.", "known_errors": ["The checks against measurements give mean differences, for r²SCAN+rVV10 unless another method is named. Our marks were set beforehand. A value's is in brackets, and changes between compositions or stresses have to be within 50% of their size, with 80% going the right way.", "The polarisation by the tetragonal route, against spontaneous ones inferred from Y-doped HfO2 films: 12% off on 3 values (mark 20%). This met our marks.", "That polarisation, against √3 times the remanent one of (111) HfO2 films with Ce, Y or Zr: 2.1 times as large on 5 values (mark 20%); the changes are 46% off; 2 of 2 go the right way. This missed our marks. A remanent value counts only the part of a film that is polar and switches.", "The steepest slope of a uniform reversal's energy against its polarisation, on the route where it's least, against the coercive fields along c of (111) HfO2 films with Ce, Y or Zr: 7.7 times as large on 5 values (mark 50%). This missed our marks. Films switch by nuclei and moving walls.", "Barriers have no measured values. Other dopants weren't checked, nor the effects of vacancies or strain.", "VASP's r²SCAN+rVV10 differs by 4% on 22 barriers (of 74 meV per formula unit on average).", "In undoped crystals, on 24 barriers (of 106 meV per formula unit on average), the differences from the RPA are 5% for r²SCAN+rVV10, 7% for r²SCAN, 5% for PBEsol, 9% for LDA and 12% for HSE06.", "The free path is searched twice, the second time harder, and the lower sound one is kept. ", "Our DFT code warns that the Berry phases' mesh is coarse, but 2×2×4 k-points changed 15 polarisations by 0.3% at most.", "Another quasi-random arrangement of the dopants changed 48 uniform barriers by 11% on average, and 37 meV per formula unit at most."], "doubts": ["Some of these results are doubtful; see the notes after them."], "starting_state": {"r²SCAN+rVV10": {"a_b_c_A": [5.276, 4.985, 5.054], "volume_per_cation_site_A3": 33.23, "by_element": {"Si": {"coordination": 4.8, "bond_A": 1.752, "bader_charge_e": 3.3}, "Hf": {"coordination": 6.3, "bond_A": 2.11, "bader_charge_e": 2.73}, "Zr": {"coordination": 6.4, "bond_A": 2.131, "bader_charge_e": 2.69}, "O": {"coordination": 2.9, "bond_A": 2.054, "bader_charge_e": -1.38}}, "mean_anion_shifts_from_fluorite_A": {"tetragonal_along_a": 0.391, "polar_along_c": 0.195, "antipolar_along_c": 0.261}}, "gap_eV": {"r²SCAN+rVV10": 4.37, "HSE06": 5.51}}, "uniform_reversal": {"by the tetragonal structure": {"motion": "The threefold oxygens go back through their fluorite sites, and the same layers end polar.", "no_band_to_a_reversed_state": "In r²SCAN+rVV10 the reversed state relaxed to a structure nearer to the tetragonal phase. It ended 0.30 Å rms from the pure tetragonal phase, with 0 atoms over 0.7 Å from its sites, and 9% of the way to the polar phase.", "r²SCAN+rVV10": {"tetragonal_minimum": "a distorted one, in which only 62% of the Hf and Zr that could have eight bonds keep them", "anions'_mean_travel_against_the_cations_A": 0.187, "effective_charge_of_an_anion_over_that_travel_e": -1.93, "images": {"charge_switched_uC_per_cm2": [0.0, 1.8, 7.1, 15.3, 22.2, 29.3, 34.8], "energy_meV_per_formula_unit": [0.0, 3.5, -8.1, -19.7, -38.9, -63.0, -73.5], "largest_force_left_eV_per_A": 0.06}}, "top": {"r²SCAN+rVV10": {"a_b_c_A": [5.282, 4.981, 5.048], "volume_per_cation_site_A3": 33.2, "by_element": {"Si": {"coordination": 4.7, "bond_A": 1.76, "bader_charge_e": 3.29}, "Hf": {"coordination": 6.2, "bond_A": 2.107, "bader_charge_e": 2.73}, "Zr": {"coordination": 6.3, "bond_A": 2.129, "bader_charge_e": 2.69}, "O": {"coordination": 2.9, "bond_A": 2.057, "bader_charge_e": -1.38}}, "mean_anion_shifts_from_fluorite_A": {"tetragonal_along_a": 0.395, "polar_along_c": 0.185, "antipolar_along_c": 0.241}}, "gap_eV": {"r²SCAN+rVV10": 4.45, "HSE06": 5.6}}}, "with the layers changing roles": {"motion": "The spacer layers turn polar as the polar ones turn into spacers. Halfway is the Pbcn structure, or the tetragonal one where the antipolar shift vanishes.", "no_band_to_a_reversed_state": "In r²SCAN+rVV10 the reversed state relaxed to a structure nearer to the tetragonal phase. It ended 0.28 Å rms from the pure tetragonal phase, with 0 atoms over 0.7 Å from its sites, and 6% of the way to the monoclinic phase."}, "across the cation planes": {"motion": "The threefold oxygens go on through a plane of cations, by the Pbcm structure. That moves charge the opposite way to the other two routes.", "no_band_to_a_reversed_state": "In r²SCAN+rVV10 the reversed state relaxed to a structure nearer to the tetragonal phase. It ended 0.29 Å rms from the pure tetragonal phase, with 0 atoms over 0.7 Å from its sites, and 7% of the way to the polar phase."}}, "notes_on_the_results": {"doubts": ["In r²SCAN, the polar phase relaxed to a structure nearer to the tetragonal phase. It ended 0.37 Å rms from the pure tetragonal phase, with 2 atoms over 0.7 Å from its sites, and 22% of the way to the polar phase."]}, "run_times": ["tighter r²SCAN+rVV10 relaxations of the phases in our DFT code, 12 runs (96 atoms): 47 to 223 s each on 8 vCPUs (AMD EPYC, Intel Xeon).", "one route's r²SCAN+rVV10 relaxations and elastic bands in our DFT code, with starts and steps from PET-MAD, 3 runs (96 atoms): 426 to 1,774 s each on 4 vCPUs (AMD EPYC).", "r²SCAN+rVV10 single points in our DFT code, with a search for lower electronic states and Bader charges (96 atoms): 698 s on 16 vCPUs (AMD EPYC).", "the phases, bands and saddle relaxed again in r²SCAN, in our DFT code, with steps from PET-MAD (96 atoms): 419 s on 8 vCPUs (AMD EPYC).", "tighter r²SCAN relaxations of the phases in our DFT code (96 atoms): 134 s on 8 vCPUs (AMD EPYC).", "r²SCAN single points in our DFT code, with a search for lower electronic states (96 atoms): 132 s on 16 vCPUs (AMD EPYC).", "the phases, bands and saddle relaxed again in PBEsol, in our DFT code, with steps from PET-MAD (96 atoms): 266 s on 8 vCPUs (AMD EPYC).", "tighter PBEsol relaxations of the phases in our DFT code (96 atoms): 281 s on 8 vCPUs (Intel Xeon).", "PBEsol single points in our DFT code, with a search for lower electronic states (96 atoms): 64 s on 16 vCPUs (AMD EPYC).", "the phases, bands and saddle relaxed again in LDA, in our DFT code, with steps from PET-MAD (96 atoms): 309 s on 8 vCPUs (AMD EPYC).", "tighter LDA relaxations of the phases in our DFT code (96 atoms): 435 s on 8 vCPUs (Intel Xeon).", "LDA single points in our DFT code, with a search for lower electronic states (96 atoms): 52 s on 16 vCPUs (AMD EPYC).", "HSE06 single points in our DFT code, with a search for lower electronic states (96 atoms): 46 s on one H200.", "r²SCAN+rVV10 single points in our DFT code, with a search for lower electronic states and Berry phases (96 atoms): 269 s on 8 vCPUs (AMD EPYC).", "r²SCAN+rVV10 single points in our DFT code, with a search for lower electronic states, 2 runs (96 atoms): 152 to 195 s each on 8 vCPUs (AMD EPYC)."]}